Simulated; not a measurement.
{"film": "amorphous In–Ga oxide (In:Ga = 1:5)", "defect": "one added H", "method": "Plane-wave PAW DFT in VASP 6.6.1, with the potentials In_d, Ga_d_GW, Zn, O and H, at 450 eV, in a periodic amorphous cell of about 72 metal atoms, made self-consistent at the one k-point (¼, ¼, ¼). Each run begins with a rough one in PBEsol, which in a charged cell gives a BRMIX warning, as it starts from neutral atoms. Every run is a single point at a structure that r²SCAN relaxed in our DFT code, in a cell that a learned potential had quenched. A defect's structure is a minimum from a search about one site. It needn't be the lowest there, nor its charge the stable one. The cell has one defect for about 100 O, and a uniform background cancels any charge. Its O are matched to the perfect film's by the least movement, which also names any vacant site, and a distance from the defect is from the nearest of that site and its H. r²SCAN and LAK are meta-GGAs, and HSE06 is a screened hybrid. A shift is a core electron's binding energy, as XPS sees it, less its element's mean in the perfect cell. An initial-state shift has no hole, and is that of the depth of r²SCAN's 1s level, for the metals too. A shift with the hole comes from the cost in total energy of taking an electron from one atom's O 1s, In 3d, Ga 2p or Zn 2p shell and out of the cell, while the valence electrons relax, without spin, and the atoms and the other core electrons are held. That cost less the 1s level's depth is set against its mean over eight O, or two atoms of that metal, drawn at random from the perfect cell, and the difference is added to the initial-state shift. A defect's cell is aligned with the perfect one on the levels of the half of the atoms that lie furthest from the defect. The atoms described are any hydroxyl's O, the nearest metal to any H on metal and, where electrons are trapped, the nearby metal or pair of metals whose spheres gain most s electrons in r²SCAN. Beside an H, those must also match the metals that hold the electrons in our DFT code. If that leaves no O or no metal, the most changed one is added, which is that within 4 Å whose 1s level the defect moves most, up or down. In, Ga and Zn count as bonded to O within 2.65, 2.35 and 2.5 Å, and to H within 2.45, 2.2 and 2.25, and H to O within 1.3.", "film's_making": "The film is modelled by 8 cubic, periodic and stoichiometric cells of 180 atoms, with no surface and no hydrogen of their own. A learned potential cooled each from a melt, at 10 K/ps from 1,900 to 700 K, at no pressure. r²SCAN relaxed the cells to zero pressure, though a cube keeps a shear stress of about 1 GPa, and aged them: it put a vacancy (neutral, and +2) or a proton at each O, or a hydride beside each metal atom, relaxed, undid that and relaxed again, and kept any form that was over 0.04 eV lower with no O–O or metal–metal bond. A wider search can still find lower ones. A sputtered or ALD film isn't made so, and its structure may differ.", "known_errors": "An initial-state shift can have the wrong sign beside a defect: in our first 450 or so defects, r²SCAN's hole added 0.4 to 1.0 eV at a hydroxyl, and took 0.3 to 1.0 eV from a metal with trapped electrons, 0.2 ± 0.1 from a hydride's metal and 0.1 ± 0.2 from an O beside a vacancy. Beside a charged defect that was alone, with no free carriers, the shifts would be roughly 0.2 eV higher for each positive charge and lower for each negative one, which can be 100% of them, and that isn't added. The few drawn atoms leave the zero of the shifts with a hole unsure by about 0.04 eV, or 8% of a shift of 0.5 eV. In five defects' cells, a cutoff of 600 eV or four k-points moved r²SCAN's shifts by at most 0.01 eV, or 2% of their mean size. Between gases, such shifts were within about 5% of those of PySCF with all electrons, though each metal had only two or three gases. No larger cell was tried, and no second code has repeated a film.", "lab_check": "Against hydroxyls' measured O 1s shifts in eight crystalline hydroxides and oxyhydroxides, r²SCAN's were 14% (0.16 eV) off on average, mostly too small, which passes our bar of 25%. LAK's and HSE06's were 12% off. In amorphous InGaZnO₄, ZnGa₂O₄ and ZnAl₂O₄, seven separations of O 1s from a metal's line, less the same in that metal's own oxide, were 92% (0.23 eV) off in r²SCAN, which misses that bar, though the sources themselves scatter by 0.1 to 0.3 eV. The shifts of metal–metal bonds in GaSe and InSe had the right sign and were 33% too small, but are too few for a test. No shift at a vacancy or a hydride was checked.", "series": "XPS shifts: added H atoms in amorphous In–Ga oxide (In:Ga = 1:5)", "cell": {"name": "cell 7, site 85", "atoms_with_no_defect": "In12 Ga60 O108", "side_Å": 12.94, "film's_density_g/cm³": 5.5}, "charge": "−1", "hydrogen_is": "H on metal", "atoms_within_4_Å_of_the_defect_or_described_below,_by_their_numbers_in_this_cell,_xyz_in_Å": "H 180: 0.00 0.00 0.00; Ga 56: 1.40 0.56 0.24; O 142: -1.05 -2.10 0.29; O 85: -0.64 0.11 2.32; O 144: 1.25 2.11 -0.90; Ga 55: -0.29 -2.35 -1.34; O 113: 2.61 -0.65 -0.56; O 163: -1.89 1.99 0.02; Ga 38: -0.32 -1.84 2.08; Ga 49: -0.54 2.50 -1.26; O 130: 0.37 -1.13 -2.60; O 141: 2.07 1.12 1.89; Ga 65: -2.28 0.83 1.93; O 75: 1.54 -2.07 1.87; O 157: -1.01 1.53 -2.73; O 104: -3.38 -0.05 0.69; Ga 26: 2.28 -0.84 -2.46; O 90: 1.29 -3.16 -0.90; In 2: 0.43 1.73 3.09; Ga 13: -2.91 -1.94 0.71; Ga 53: 2.66 -2.52 0.33; Ga 28: -3.44 1.18 -0.72; Ga 16: -0.16 0.23 -3.80; O 148: 1.75 0.87 -3.33; O 161: -2.16 -2.04 2.49; O 167: 0.42 3.47 1.86", "about_this_form": ["This form came from a search for H on metal, which usually isn't the lowest at this charge: in r²SCAN a hydroxyl beside a metal–metal bond is often lower."], "atoms": [{"line": "O 1s of atom 85", "is": "the most changed O within 4 Å", "neighbours_(and_how_many_O_each_metal_has)": "Ga at 1.83 Å (5 O), Ga at 2.00 Å (5 O), In at 2.08 Å (6 O)", "from_the_defect_Å": 2.41, "in_the_perfect_film": "Ga at 1.87 Å (5 O), Ga at 1.94 Å (4 O), In at 2.16 Å (6 O)", "moved_from_there_Å": 0.83, "initial-state_shift_in_r²SCAN_eV": -0.08, "of_which_the_change_from_the_perfect_film_eV": -0.46, "shift_with_the_hole_eV": {"r²SCAN": -0.15, "LAK": -0.15, "HSE06": -0.14}}, {"line": "Ga 2p of atom 56", "is": "the nearest metal to an H on metal", "neighbours": "O at 1.86, 1.89 and 1.93 Å; H at 1.53 Å; nearest metal Ga at 3.12 Å", "from_the_defect_Å": 1.53, "in_the_perfect_film": "O at 1.85, 1.85, 1.90 and 1.94 Å; nearest metal In at 2.98 Å", "moved_from_there_Å": 0.32, "initial-state_shift_in_r²SCAN_eV": -0.08, "of_which_the_change_from_the_perfect_film_eV": -0.59, "shift_with_the_hole_eV": {"r²SCAN": -0.18, "LAK": -0.19, "HSE06": -0.22}}], "other_atoms_within_4_Å": {"columns": "the atom (and its neighbours), its distance from the defect in Å, its initial-state shift in r²SCAN, and the change in that from the perfect film, in eV", "rows": ["O 142 (Ga3) 2.37 -0.15 -0.34", "O 144 (Ga3) 2.61 0.13 -0.33", "Ga 55 (4 O) 2.72 -0.01 -0.01", "O 113 (InGa3, was Ga3) 2.74 0.28 -0.02", "O 163 (InGa3) 2.75 0.66 -0.15", "Ga 38 (5 O) 2.80 -0.15 -0.24", "Ga 49 (4 O) 2.85 0.23 -0.12", "O 130 (Ga3) 2.86 0.06 0.01", "O 141 (InGa2) 3.02 -0.01 0.00", "Ga 65 (5 O) 3.10 0.50 -0.28", "O 75 (Ga3) 3.18 -0.13 -0.19", "O 157 (Ga3) 3.28 -0.19 -0.07", "O 104 (Ga3) 3.45 0.48 -0.04", "Ga 26 (5 O) 3.46 0.05 0.01", "O 90 (Ga3) 3.53 -0.15 0.07", "In 2 (6 O) 3.57 0.17 0.02", "Ga 13 (5 O) 3.57 -0.29 -0.18", "Ga 53 (6 O) 3.67 0.09 0.00", "Ga 28 (4 O) 3.71 0.39 -0.09", "Ga 16 (5 O) 3.81 0.00 -0.05", "O 148 (Ga4) 3.86 0.07 -0.08", "O 161 (Ga3) 3.87 -0.45 -0.45", "O 167 (In2Ga) 3.96 -0.20 0.07"]}, "initial-state_shifts_in_r²SCAN_of_the_cell's_108_O": {"mean_change_from_the_perfect_film_of_the_14_within_4_Å_eV": -0.14, "greatest_eV": {"here": 1.08, "at_the_same_sites_in_the_perfect_film": 1.1}, "number_over_+0.8_eV": {"here": 1, "at_the_same_sites_in_the_perfect_film": 4}}, "rough_addition_to_the_shifts_beside_the_defect_if_it_were_alone,_with_no_background_or_free_carriers,_as_a_point_charge_in_the_film's_calculated_static_permittivity_eV": -0.22, "mean_seconds_for_one_hole_on_16_vCPUs,_with_the_last_two_starting_from_r²SCAN's_orbitals": {"the start in PBEsol": 320, "r²SCAN": 452, "LAK": 508, "HSE06": 3338}, "run_times": ["r²SCAN ground state, with core levels and field gradients, in VASP, 2 runs (180 to 181 atoms): 568 to 700 s each on 16 vCPUs (AMD EPYC, Intel Xeon).", "single points with a core hole in r²SCAN, then LAK, then HSE06, in VASP, 2 runs (181 atoms): 4,099 to 5,142 s each on 16 vCPUs (AMD EPYC).", "LAK ground state, with core levels and field gradients, in VASP (181 atoms): 1,799 s on 16 vCPUs (AMD EPYC).", "HSE06 ground state, with core levels and field gradients, in VASP (181 atoms): 3,111 s on 16 vCPUs (Intel Xeon)."]}